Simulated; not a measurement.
{"formula": "BaBeNpS4", "space_group": "P2_1/m", "property": "orbital make-up of the electronic states", "method": {"name": "r²SCAN, with Löwdin's projections of the states", "program": "our DFT code", "known_error": "In our tests on 61 crystals, our DFT code and VASP agreed within 0.05 eV on a centre and 1 point on a share nine times in ten, but another choice of orbitals often changes a share by 10 to 60% of itself, and typically moves a centre by 0.1 eV, or by 0.3 for an early metal's d and 0.7 for a metal's p."}, "notes": ["Our DFT code projects the states on free atoms' orbitals, made orthogonal by Löwdin's method, and our own script averages over energy, so counts and shares are approximate.", "A shell's centre is the mean energy of the middle 80% of its filled states, over all its element's atoms, and its marks are the means around their 10% and 90% points. Its count includes its share of the bonds, so a formally empty shell has one too.", "Energies are from the valence-band top, and states are counted down to −12 eV, or −17 for Ba 5p, Np 6d and S 3p. A shell may have gaps between its marks, so its centre is a mean and needn't be a level. Weight in a distant band can pull a mark far out, and the centre too.", "In reality the 5f states of Np are much changed by spin–orbit coupling and by correlation, which are left out, so their figures are only a rough guide.", "The shares of the highest filled and the lowest empty state are means over any states that are degenerate with them. Those within 0.3 eV can differ, since a flatter band nearby can outweigh that state.", "The rest of the states lies in shells that aren't named, such as most elements' outer s, or in no orbital, as between the atoms. Most metals' empty p shells aren't projected on, so their neighbours' counts and shares take in part of that weight.", "The empty d shell of Ba is projected on for the shares, and not for the counts.", "The d shells of Ba and Np are wide enough to take in part of the neighbours' states, so their weight in the filled states can be too high.", "These states are calculated without spin–orbit coupling, which would split Ba 5p.", "The remaining notes are on the crystal's structure and ground state.", "A partly filled 5f shell has several states in r²SCAN, and a calculation can end in one that is up to 0.1 eV per atom above the lowest, with another gap and another ranking of the magnetic orders.", "The ground state's moments on neptunium are the spins alone, without the orbital moments that spin–orbit coupling brings. The real moments on neptunium, and their order, may be quite different, or they may vanish.", "r²SCAN puts the filled 5f levels of neptunium too high and the empty ones too low, so the real gap may be much wider than r²SCAN's.", "r²SCAN can choose the wrong magnetic order, or give one to a crystal that really has none."], "caution": "The crystal's structure or ground state is in some doubt; see the notes after the results.", "values": {"filled_shells": {"Ba 5p": {"electrons_per_atom": 6.0, "centre_eV": -12.71, "lower_mark_eV": -13.4, "upper_mark_eV": -11.7}, "Np 6d": {"electrons_per_atom": 2.2, "centre_eV": null, "lower_mark_eV": null, "upper_mark_eV": -1.7}, "Np 5f": {"electrons_per_atom": 3.9, "centre_eV": -1.28, "lower_mark_eV": -2.5, "upper_mark_eV": -0.5}, "S 3p": {"electrons_per_atom": 4.7, "centre_eV": -2.46, "lower_mark_eV": -4.3, "upper_mark_eV": -1.0}}, "shares_within_0.3_eV_of_the_valence_band_top_percent": {"S 3p": 66, "Np 5f": 29, "Np 6d": 2, "Ba 5d": 1, "the rest": 3}, "shares_within_0.3_eV_of_the_conduction_band_bottom_percent": {"Np 5f": 85, "S 3p": 9, "Np 6d": 2, "Ba 5d": 1, "the rest": 2}, "shares_of_the_highest_filled_state_percent": {"S 3p": 91, "Np 6d": 4, "Np 5f": 3, "the rest": 2}, "shares_of_the_lowest_empty_state_percent": {"Np 5f": 87, "S 3p": 8, "Np 6d": 2, "Ba 5d": 1, "the rest": 3}, "other_spins_edge_below_the_valence_band_top_eV": 0.05, "other_spins_edge_above_the_conduction_band_bottom_eV": 0.89, "top_and_bottom_have_opposite_spins": false}, "structure": {"cell": {"a": 6.213, "b": 6.404, "c": 8.466, "beta": 108.72}, "sites": [["Ba", "2e", 0.2383, 0.25, 0.4354], ["Be", "2e", 0.7189, 0.25, 0.8231], ["Np", "2e", 0.2679, 0.25, 0.9441], ["S", "2e", 0.9029, 0.25, 0.653], ["S", "2e", 0.9262, 0.25, 0.0711], ["S", "4f", 0.493, 0.5024, 0.784]], "relaxed_in": "r²SCAN", "starting_structure": "a calculated one from the Alexandria database"}, "ground_state": {"method": "r²SCAN", "program": "our DFT code", "energy_above_hull_meV_per_atom": 74, "magnetic_order": "ferromagnetic", "kind_of_order_is_decided_in_this_method": false}, "notes_on_the_results": {"notes": ["Part of Np 6d lies far down, among the s bands, which pull its lower mark down to −12.4 eV, and can pull its centre too, which comes out at −4.53 eV, so neither is given as a value.", "The highest energy at which Ba 5p holds most of the states is −12.61 eV, with no empty range between that and the next filled states.", "The remaining notes are on the crystal's structure and ground state.", "The magnetic order is undecided, since the states that were compared may fill their orbitals differently."]}, "run_times": {"this_property": ["Our DFT code, r²SCAN single point with density of states, 2 runs (14 atoms, 100 k-points, 630-point k-mesh for the density of states, spin-polarised): 4.2 to 6.1 min each on 16 vCPUs (Intel Xeon).", "Of these, the runs added for the analysis of the shells (methods run: r²SCAN) used 98 vCPU-minutes.", "Of these, the runs added for the analysis of the band edges (methods run: r²SCAN) used 67 vCPU-minutes.", "A calculation may also rest on runs that weren't added for it."]}}